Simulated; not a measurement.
{"formula": "Rb2IClF6", "space_group": "P1", "property": "refractive index and optical absorption", "method": {"name": "r²SCAN with spin–orbit coupling, by independent particles, with the shift that would give HSE06's gap without the coupling, and without excitons, local fields or phonons", "program": "dft", "known_error": "In our tests it missed 15 measured gaps of compounds of Tl, Pb or Bi by 0.4 eV on average, mostly too low, and eight refractive indices were 4% too high."}, "notes": ["Each transition is smeared by 0.1 eV, which limits how well an onset is placed.", "The onsets rest on HSE06's gap, which is too narrow in such halides, and leave out excitons, which lower a real edge and so take back part of that error. In our tests on five, that gap lay from 1.5 eV under the measured edge of absorption to 0.3 above it.", "The remaining notes are on the crystal's structure and ground state.", "The gap of a halide in r²SCAN is typically 25 to 35% too narrow, by our tests.", "With spin–orbit coupling a gap in r²SCAN is usually too narrow, so it needn't be nearer the real one than the gap without."], "caution": "The crystal's structure or ground state is in some doubt; see the notes after the results.", "structure": {"cell": {"a": 4.863, "b": 7.089, "c": 7.684, "alpha": 63.48, "beta": 60.74, "gamma": 77.68}, "sites": [["Rb", "1a", 0, 0, 0], ["Rb", "1a", 0.3678, 0.5754, 0.7111], ["I", "1a", 0.217, 0.2779, 0.3635], ["Cl", "1a", 0.7666, 0.9048, 0.7212], ["F", "1a", 0.1073, 0.2325, 0.1639], ["F", "1a", -0.065, 0.3532, 0.6482], ["F", "1a", 0.1033, 0.572, 0.2372], ["F", "1a", 0.474, 1.016, 0.375], ["F", "1a", 0.5768, 0.3803, 0.0856], ["F", "1a", 0.5071, 0.3539, 0.4272]], "relaxed_in": "r²SCAN", "starting_structure": "a calculated one from the Alexandria database"}, "values": {"refractive_index_at_long_wavelengths": 1.61, "electronic_permittivity": 2.6, "refractive_index_at_589_nm": 1.65, "refractive_index_at_589_nm_by_polarisation": {"at 25° from a": 1.6, "at 27° from c": 1.64, "at 45° from b": 1.7}, "birefringence_at_long_wavelengths": 0.074, "birefringence_at_589_nm": 0.099, "abbe_number": 25, "onset_of_direct_absorption_at_1_per_μm_eV": 4.36, "onset_above_band_gap_eV": 0.03, "onset_of_direct_absorption_at_10_per_μm_eV": 4.42, "direct_absorption_at_589_nm_per_μm": 0, "efficiency_of_an_ideal_solar_cell_0.5_μm_thick_by_direct_absorption_percent": 0.0}, "ground_state": {"method": "r²SCAN", "program": "dft", "energy_above_hull_meV_per_atom": 19, "magnetic_order": "none"}, "notes_on_the_results": {"notes": ["Every transition is moved up by 0.82 eV, which without the coupling would make the least direct gap 4.70 eV, as in HSE06. The coupling narrows r²SCAN's least direct gap by 0.34 eV, to 3.54 eV, which the shift makes 4.36 eV. It narrows r²SCAN's band gap by 0.35 eV, and the same change turns the 4.67 eV in HSE06 into 4.33 eV.", "The polarisations' onsets lie close together: their spread, from where one reaches 1 per μm to where all do, is 0.04 eV.", "Up to 11 eV, the mean ε₂, smoothed by 0.1 eV, has 6 peaks, of which the lowest in energy and the most prominent are 1.7 at 4.6 eV, 1.7 at 5.4 eV, 2.9 at 7.5 eV and 2.7 at 9.1 eV.", "Without the coupling, by the same functional and shift, absorption would reach 1 per μm at 4.70 eV, which is 0.03 eV above its band gap of 4.67 eV; the spread between polarisations would be 0.23 eV; the index at 589 nm would be 1.64; the Abbe number would be 26.9; a film's efficiency would be 0.0%.", "The remaining notes are on the crystal's structure and ground state.", "The crystal's relaxation moved far from the starting structure."]}, "run_times": {"this_property": ["r²SCAN single point (10 atoms, 45 k-points): 23 s on 4 vCPUs (Intel Xeon).", "HSE06 single point with band energies (10 atoms, 36 k-points, bands at 7 k-points): 30 s on 16 vCPUs (Intel Xeon).", "r²SCAN+SOC single point with band energies (10 atoms, 45 k-points, with a search for the band edges over many further k-points): 17 s on 16 vCPUs (Intel Xeon).", "r²SCAN+SOC single point with independent-particle optics (10 atoms, 175 k-points, 1,400-point k-mesh for the optics, 164 bands): 12 min on 16 vCPUs (Intel Xeon).", "r²SCAN single point with independent-particle optics (10 atoms, 175 k-points, 1,400-point k-mesh for the optics, 82 bands): 1.7 min on 16 vCPUs (Intel Xeon).", "r²SCAN single point with independent-particle optics (10 atoms, 96 k-points, 48-point k-mesh for the optics, 82 bands, k·p interpolation between the k-points): 69 s on 4 vCPUs (Intel Xeon).", "Together these used 4.1 vCPU-hours."]}}